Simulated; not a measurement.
{"formula": "KBe2PuCl8", "space_group": "R-3", "property": "magnetic ground state among collinear orders", "method": {"name": "r²SCAN+rVV10", "program": "dft", "known_error": "On compounds of Ce, Yb and the actinides in our tests, it told rightly whether a magnet has a net moment or is an antiferromagnet in 29 of 41, and gave moments to 30 of 43 that have no magnetic order."}, "notes": ["The moments are spins alone, and a site's is that within a sphere whose radius is about 0.4 of its atom's shortest bond.", "The values with spin–orbit coupling rest on a further run, with no atom moved and the spins started along c. All the others leave it out. A small change in an actinide's spin doesn't show that the coupling matters little.", "A partly filled 5f shell has several states in r²SCAN, and a calculation can end in one that is up to 0.1 eV per atom above the lowest, with another gap and another ranking of the magnetic orders.", "The moments on plutonium are the spins alone, without the orbital moment, which opposes the spin and is usually as large or larger. The real moments on plutonium, and their order, may be quite different, or they may vanish. With five 5f electrons plutonium's real moment is about 1 μB at most, and with six it is zero, so a larger spin here doesn't mean a larger real moment.", "r²SCAN puts the filled 5f levels of plutonium too high and the empty ones too low, so the real gap may be much wider than r²SCAN's, as it was by 1.5 to 2 eV in our tests of three dioxides.", "With spin–orbit coupling a gap in r²SCAN+rVV10 is usually too narrow, so it needn't be nearer the real one than the gap without."], "caution": "Some of these results are doubtful; see the notes after them.", "values": {"magnetic_order": "ferromagnetic", "kind_of_order_is_decided_in_this_method": false, "net_moment_μB_per_formula_unit": 5.0, "magnetisation_T": 0.2, "site_moments_μB": {"Pu": 4.72}, "with_spin_orbit": {"sizes_of_spin_moments_μB": {"Pu": 4.56}, "net_spin_moment_μB_per_formula_unit": 4.86}, "without_it_on_the_same_k_points": {"sizes_of_spin_moments_μB": {"Pu": 4.72}, "net_spin_moment_μB_per_formula_unit": 5.0}}, "structure": {"cell": {"a": 6.121, "c": 26.915}, "sites": [["K", "3a", 0, 0, 0], ["Be", "6c", 0, 0, 0.2557], ["Pu", "3b", 0, 0, 0.5], ["Cl", "6c", 0, 0, 0.3273], ["Cl", "18f", 0.0194, 0.3233, 0.7723]], "relaxed_in": "r²SCAN+rVV10", "starting_structure": "a calculated one from the Alexandria database"}, "ground_state": {"method": "r²SCAN+rVV10", "program": "dft", "energy_above_hull_meV_per_atom": 53}, "notes_on_the_results": {"notes": ["By their coarse meshes of k-points, the list's energies can be several meV off.", "The magnetic order is undecided, since the lowest states are too close to rank with confidence. One of them has opposed spins and no net moment, and the values are for another.", "This is the lowest state found from seven collinear starts. The list's distances and energies, per Pu, are from rougher runs with fewer k-points, on the structure to which parallel spins first relaxed. With the two compared states relaxed and with the full k-points, the best other state lies 0.2 meV per Pu higher. The gap depends on the order: in r²SCAN+rVV10 and on the same k-points, another state, with opposed spins and no net moment, has a gap that is 0.06 eV wider.", "Parallel spins gain 17.3 meV per Pu by a distortion that changes the crystal's symmetry, to which an opposed order led, and the comparison allows for that. Much of that gain may come from another filling of the f orbitals, and not from the atoms' moves.", "A distortion to a lower symmetry strains the crystal by up to 0.3% and shifts atoms by up to 0.01 Å, which is averaged out in the structure that is given. Before that averaging, Pu has 6 Cl (4 at 2.73 and 2 at 2.76 Å)."]}}